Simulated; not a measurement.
{"formula": "Tl2PbMnO6", "space_group": "R3", "property": "orbital make-up of the electronic states", "method": {"name": "r²SCAN, with Löwdin's projections of the states", "program": "our DFT code", "known_error": "In our tests on 61 crystals, our DFT code and VASP agreed within 0.05 eV on a centre and 1 point on a share nine times in ten, but another choice of orbitals often changes a share by 10 to 60% of itself, and typically moves a centre by 0.1 eV, or by 0.3 for an early metal's d and 0.7 for a metal's p."}, "notes": ["Our DFT code projects the states on free atoms' orbitals, made orthogonal by Löwdin's method, and our own script averages over energy, so counts and shares are approximate.", "A shell's centre is the mean energy of the middle 80% of its filled states, over all its element's atoms, and its marks are the means around their 10% and 90% points. Its count includes its share of the bonds, so a formally empty shell has one too.", "What a shell has below the lowest energy that is counted, as in the 2s bands of N, O and F, is left out, so its count can be short.", "Energies are from the valence-band top, and states are counted down to −12 eV, or −17 for Tl 6s and Pb 6s. A shell may have gaps between its marks, so its centre is a mean and needn't be a level. Weight in a distant band can pull a mark far out, and the centre too.", "The shares of the highest filled and the lowest empty state are means over any states that are degenerate with them. Those within 0.3 eV can differ, since a flatter band nearby can outweigh that state.", "The rest of the states lies in shells that aren't named, such as most elements' outer s, or in no orbital, as between the atoms. Most metals' empty p shells aren't projected on, so their neighbours' counts and shares take in part of that weight.", "These states are calculated without spin–orbit coupling, which would split Pb 6p and Tl 6p.", "The remaining notes are on the crystal's structure and ground state.", "r²SCAN can choose the wrong magnetic order, or give one to a crystal that really has none."], "caution": "The crystal's structure or ground state is in some doubt; see the notes after the results.", "structure": {"cell": {"a": 5.626, "c": 14.961}, "sites": [["Tl", "3a", 0, 0, 0], ["Tl", "3a", 0, 0, 0.4805], ["Pb", "3a", 0, 0, 0.2194], ["Mn", "3a", 0, 0, 0.6937], ["O", "9b", 0.0166, 0.2699, 0.6118], ["O", "9b", 0.0305, 0.6469, 0.4271]], "relaxed_in": "r²SCAN", "starting_structure": "a calculated one from the Alexandria database"}, "values": {"filled_shells": {"Tl 6s": {"electrons_per_atom": 0.8, "centre_eV": -6.02, "lower_mark_eV": -7.1, "upper_mark_eV": -3.2}, "Tl 6p": {"electrons_per_atom": 0.7, "centre_eV": -3.93, "lower_mark_eV": -7.1, "upper_mark_eV": -1.8}, "Pb 6s": {"electrons_per_atom": 1.7, "centre_eV": -5.83, "lower_mark_eV": -7.8, "upper_mark_eV": -0.3}, "Pb 6p": {"electrons_per_atom": 0.9, "centre_eV": -3.89, "lower_mark_eV": -6.5, "upper_mark_eV": -1.7}, "Mn 3d": {"electrons_per_atom": 4.8, "centre_eV": -3.57, "lower_mark_eV": -5.6, "upper_mark_eV": -1.2}, "O 2p": {"electrons_per_atom": 4.9, "centre_eV": -3.1, "lower_mark_eV": -6.1, "upper_mark_eV": -1.2}}, "shares_within_0.3_eV_of_the_valence_band_top_percent": {"O 2p": 66, "Pb 6s": 19, "Mn 3d": 8, "Tl 6p": 2, "Pb 6p": 1, "Tl 6s": 1, "the rest": 4}, "shares_within_0.3_eV_of_the_conduction_band_bottom_percent": {"O 2p": 33, "Tl 6s": 25, "Mn 3d": 20, "Pb 6p": 5, "Tl 6p": 4, "Pb 6s": 3, "the rest": 9}, "shares_of_the_highest_filled_state_percent": {"O 2p": 66, "Pb 6s": 21, "Mn 3d": 8, "Tl 6p": 1, "Tl 6s": 1, "the rest": 2}, "shares_of_the_lowest_empty_state_percent": {"Mn 3d": 34, "O 2p": 23, "Tl 6s": 16, "Pb 6p": 9, "Tl 6p": 6, "the rest": 12}}, "ground_state": {"method": "r²SCAN", "program": "our DFT code", "energy_above_hull_meV_per_atom": 112, "magnetic_order": "antiferromagnetic"}, "notes_on_the_results": {"notes": ["The remaining notes are on the crystal's structure and ground state.", "Without a U, the gap in r²SCAN of a compound with moments on an open d shell can be several times too narrow."]}, "run_times": {"this_property": ["Our DFT code, r²SCAN single point with density of states (20 atoms, 100 k-points, 700-point k-mesh for the density of states, spin-polarised): 7.6 min on 16 vCPUs (Intel Xeon)."]}}